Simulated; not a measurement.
{"formula": "Zr2N2Te", "space_group": "Immm", "property": "effective masses", "method": {"name": "r²SCAN without spin–orbit coupling or phonons, as the bare bands' conductivity masses, averaged over each edge's carriers at 300 K", "program": "The DFT code and BoltzTraP2 26.3.1", "known_error": "In our tests against HSE06 with spin–orbit coupling, r²SCAN's mean masses were 8% off for the electrons of 12 semiconductors and 13% off for the holes of nine, which were mostly too light."}, "notes": ["A carrier's mass is the harmonic mean over directions.", "The distance to the next band is the least at one k-point, among the states within 0.1 eV of the edge.", "Values are capped at 50 mₑ. A heavier mass is only rough, and the interpolation's noise can make it far too light.", "Coordinates of k are in the reciprocal axes of the conventional cell."], "caution": "The crystal's structure or ground state is in some doubt; see the notes after the results.", "structure": {"cell": {"a": 3.742, "b": 4.121, "c": 12.75}, "sites": [["Zr", "4i", 0, 0, 0.1831], ["N", "4j", 0.5, 0, 0.2679], ["Te", "2b", 0, 0.5, 0.5]], "relaxed_in": "r²SCAN", "starting_structure": "a calculated one from the Alexandria database"}, "values": {"electron_mass_mₑ": 0.47, "electron_masses_by_direction_mₑ": {"along b": 0.31, "along a": 0.32, "along c": "over 50"}, "electron_density_of_states_mass_mₑ": 1.5, "effective_density_of_conduction_states_at_300_K_per_cm3": 4.5e+19, "conduction_bottom_at": "Γ", "distance_to_the_next_conduction_band_eV": 1.51, "hole_mass_mₑ": 0.74, "hole_masses_by_direction_mₑ": {"along b": 0.34, "along a": 1.1, "along c": 6.6}, "hole_density_of_states_mass_mₑ": 1.9, "effective_density_of_valence_states_at_300_K_per_cm3": 6.6e+19, "valence_top_at": "near k = (0.45, 0, 0.06)", "distance_to_the_next_valence_band_eV": 2.04}, "ground_state": {"method": "r²SCAN", "program": "dft", "energy_above_hull_meV_per_atom": 18, "magnetic_order": "none"}, "notes_on_the_results": {"notes": ["Electrons, whose edge lies at Γ: 0.31 mₑ along b, 0.32 along a and 720 along c, with a harmonic mean of 0.47. Their density-of-states mass, with all bands and valleys, is 1.47 mₑ. At the edge's own wavevector, the next band lies 1.61 eV higher. Among the states within 0.1 eV of the edge, that vertical distance falls to about 1.51 eV.", "The remaining notes are on the crystal's structure and ground state.", "The crystal lies 18 meV per atom above another structure of this formula, one built by analogy with a form of Zr₂N₂Se, in space group P6_3/mmc.", "Without spin–orbit coupling, a narrow gap in r²SCAN of a compound of Sb, Te, Hg or Tl can be too wide as well as too narrow."]}, "run_times": {"this_property": ["r²SCAN single point with band energies, 6 runs (5 atoms, 240 k-points): from 7 s (bands at 1 k-point) to 24 s (bands at 320 k-points) on 4 vCPUs (Intel Xeon), summing to 99 s.", "BoltzTraP2, band interpolation and Boltzmann transport (5 atoms, 2 bands, 597 irreducible k-points): 5 s on 4 vCPUs (AMD EPYC).", "Together these used 6.9 vCPU-minutes."]}}